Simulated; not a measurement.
{"formula": "Bi4Te3", "space_group": "R-3m", "property": "core-level shift in X-ray photoemission", "of": {"line": "Bi 4f", "reference": "bismuth, in space group 166"}, "method": {"name": "r²SCAN without spin–orbit coupling, with a core electron lifted to the Fermi level on one atom in a supercell of 112 atoms, and the valence electrons relaxed (ΔSCF). Our own script subtracts the reference crystal's result", "program": "VASP 6.6.1", "known_error": "In our tests on 43 lines of metals it missed the measured shifts by 0.3 eV on average, and Pd's and Pt's in intermetallics were about 0.6 too high."}, "notes": ["The sites of Bi are numbered as the structure lists them, and a value without a site is the mean over its atoms.", "A positive shift is a higher binding energy than the reference's. The initial-state part is from the level's depth in the ground state, and the screening part is positive where the hole is screened less well than in the reference. Satellites, vibrations and surfaces are left out.", "The level's depth is from the crystal's own cell, and the screening part from two runs of the supercell with the same settings, with the hole and without. There the hole's atom is a species of its own, and the others may have softer PAW files.", "The reference was calculated at its measured structure."], "caution": "Some of these results are doubtful; see the notes after them.", "structure": {"cell": {"a": 4.449, "c": 42.437}, "sites": [["Bi", "6c", 0, 0, 0.1472], ["Bi", "6c", 0, 0, 0.2863], ["Te", "3a", 0, 0, 0], ["Te", "6c", 0, 0, 0.4205]], "relaxed_in": "r²SCAN+rVV10", "starting_structure": "a measured one from the Crystallography Open Database"}, "values": {"binding_energy_from_the_fermi_level_eV": 157.53, "binding_energy_shift_eV": 0.53, "initial_state_part_eV": 0.5, "screening_part_eV": 0.03, "binding_energy_from_the_fermi_level_by_site_eV": {"Bi1": 156.99, "Bi2": 158.06}, "binding_energy_shift_by_site_eV": {"Bi1": -0.01, "Bi2": 1.06}, "initial_state_part_by_site_eV": {"Bi1": -0.06, "Bi2": 1.06}, "screening_part_by_site_eV": {"Bi1": 0.05, "Bi2": 0.0}, "counted_from": "the Fermi level", "reference_counted_from": "the Fermi level"}, "ground_state": {"method": "r²SCAN+rVV10", "program": "our DFT code", "energy_above_hull_meV_per_atom": 0, "magnetic_order": "none"}, "notes_on_the_results": {"notes": ["The supercell has few carriers with which to screen the hole at Bi1, and its Fermi level rises by 0.2 eV, so the energy may be too high by up to that much.", "In the supercell of the reference, bismuth, the hole raises the Fermi level by 0.3 eV, so these energies may all be too low by up to that much.", "Its levels on this mesh of k-points leave a gap of 0.3 eV, in whose middle the Fermi level is taken to lie.", "The remaining notes are on the crystal's structure and ground state.", "The ground state's bands, in r²SCAN+rVV10, touch or overlap only slightly, and that functional can close a real gap."]}, "run_times": {"this_property": ["VASP, r²SCAN ground state with its core levels, 2 runs: 60 s (2 atoms, 15×15×15 k-mesh) and 2.3 min (7 atoms, 432 k-points) on 16 vCPUs (AMD EPYC).", "VASP, r²SCAN ΔSCF core-level binding energy from a ground state and a core-hole run, 3 runs: from 3.5 min (32 atoms, 3×3×3 k-mesh) to 32 min (112 atoms, 9 k-points) on 16 vCPUs (AMD EPYC), summing to 57 min.", "Together these used 16 vCPU-hours.", "Its runs, timed or not, include those on its reference."]}}